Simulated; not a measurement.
{"material": "amorphous Zr₀.₉Nb₀.₁O₁.₄₉N₀.₃₇ on SiGe", "family": "amorphous insulators on silicon, germanium and other cubic channels", "design": {"channel": "SiGe", "host": "Zr", "guest": "Nb", "share": 0.1, "nitrogen": 0.2}, "what": "one cell of amorphous Zr₀.₉Nb₀.₁O₁.₄₉N₀.₃₇", "formula": "Nb4Zr33N14O55", "method": "Quenched from the melt with the learned potential PET-MAD, which also gave the vibrations, and relaxed with its cell in r²SCAN (our DFT code). The gap with vibrations is from one snapshot, so its difference from the gap at rest is noisy. A gap is at Γ. It passes over one filled level for every 20 anions, and up to as many empty ones that are spread over fewer than ten atoms. The optical permittivity is from r²SCAN in VASP.", "check_against_measurements": {"summary": "This method failed its check, against internal photoemission from one group on 12 channels and photoemission from seven groups on silicon. Between channels, a change in the insulator's conduction edge over the channel's valence edge was 0.68 eV off (root mean square), where 0.5 was allowed and predicting no change gives 0.70. A change of insulator was 0.69 eV off for electrons, against 0.64, and 0.87 for holes, against 0.92. Without silica, both were about twice as far off as predicting no change. Against internal photoemission, the conduction edges of insulators other than silica lay 0.5 eV too low on silicon, on average, and 0.5 eV too high on germanium. Barriers for holes were 0.7 eV too high on average, and Al₂O₃'s and HfO₂'s on silicon 0.9 to 2.3 eV too high. Nine of the alloy channels weren't compared, SiGe among them. The channel's gap, which the barrier for electrons subtracts, is unchecked, as are the density, the permittivity and the bonds.", "properties": {}}, "caveats": ["By our own rule, a cell is partly crystallised if its cations' strongest Bragg peak is over half a perfect crystal's. Glassy ones have 0.15 to 0.4 of it, and some lie between.", "The hybrid's gaps of these glasses can miss those of real films by about 2 eV either way. Silica's is 9.9 eV against a measured 8.9 (Afanas'ev and Stesmans, 2000)."], "quench_ps": 14.1, "partly_crystallised": false, "density_g_cm3": 5.454, "optical_permittivity_zz": 5.494, "gap_ev": {"r2scan": 3.122, "hse06": 3.98, "dielectric_dependent_pbe0": 4.18, "dielectric_dependent_pbe0_with_vibrations": 4.018}, "cations": {"Nb": {"anions_around": 5.75, "median_bond_angstrom": 2.008}, "Zr": {"anions_around": 6.545, "median_bond_angstrom": 2.163}}, "largest_force_left_ev_angstrom": 0.053, "structure_from_learned_potential": {"lattice_angstrom": [[11.099, 0.0, 0.0], [0.0, 11.099, 0.0], [0.0, 0.0, 11.099]], "sites_fractional": [["O", 0.1059, 0.7326, 0.5819], ["O", 0.3818, 0.6237, 0.9581], ["O", 0.8311, 0.2484, 0.1514], ["O", 0.103, 0.7214, 0.857], ["O", 0.3178, 0.3852, 0.921], ["O", 0.5271, 0.4073, 0.2651], ["Zr", 0.2868, 0.7261, 0.8424], ["Zr", 0.3591, 0.6342, 0.5631], ["Zr", 0.986, 0.9028, 0.2655], ["Zr", 0.6613, 0.3433, 0.1474], ["Zr", 0.2189, 0.7161, 0.2894], ["Zr", 0.5773, 0.7381, 0.3849], ["Zr", 0.9847, 0.3625, 0.2236], ["N", 0.5191, 0.5798, 0.4796], ["O", 0.0233, 0.983, 0.0905], ["O", 0.1324, 0.4574, 0.2598], ["Zr", 0.9162, 0.7349, 0.4953], ["N", 0.1951, 0.9059, 0.2618], ["O", 0.046, 0.7503, 0.3507], ["Zr", 0.2012, 0.9338, 0.0737], ["O", 0.3756, 0.6244, 0.2001], ["O", 0.447, 0.0349, 0.6371], ["Zr", 0.8007, 0.5975, 0.2532], ["Nb", 0.2555, 0.4041, 0.7436], ["O", 0.6966, 0.3988, 0.5834], ["O", 0.6779, 0.4485, 0.8166], ["N", 0.195, 0.9399, 0.7382], ["O", 0.2417, 0.5708, 0.4378], ["O", 0.863, 0.2619, 0.8855], ["Zr", 0.762, 0.616, 0.8061], ["Zr", 0.0113, 0.6677, 0.0195], ["Zr", 0.8682, 0.4412, 0.5172], ["O", 0.6468, 0.2522, 0.9751], ["Zr", 0.4096, 0.9413, 0.4796], ["O", 0.2217, 0.972, 0.4866], ["O", 0.5278, 0.9734, 0.8564], ["N", 0.2668, 0.1054, 0.1557], ["O", 0.9315, 0.5066, 0.1288], ["Zr", 0.4151, 0.258, 0.2824], ["O", 0.4171, 0.1705, 0.9398], ["O", 0.9421, 0.8518, 0.6618], ["N", 0.9252, 0.5523, 0.8644], ["Zr", 0.5458, 0.6149, 0.0828], ["Zr", 0.9141, 0.1302, 0.4706], ["O", 0.9317, 0.5664, 0.3966], ["O", 0.2835, 0.1718, 0.7306], ["O", 0.7574, 0.7221, 0.4089], ["Nb", 0.2119, 0.0787, 0.3147], ["N", 0.8601, 0.6085, 0.6341], ["O", 0.0488, 0.4574, 0.594], ["Nb", 0.5942, 0.4273, 0.4385], ["O", 0.751, 0.0388, 0.7055], ["O", 0.3818, 0.7683, 0.6923], ["Zr", 0.3515, 0.0219, 0.8189], ["N", 0.5621, 0.1735, 0.1879], ["O", 0.9242, 0.9258, 0.439], ["O", 0.2293, 0.2552, 0.3607], ["N", 0.2386, 0.5711, 0.72], ["N", 0.7485, 0.4327, 0.3443], ["O", 0.7495, 0.1146, 0.4123], ["Zr", 0.6087, 0.9319, 0.696], ["N", 0.4286, 0.3981, 0.7175], ["O", 0.2582, 0.3356, 0.5788], ["O", 0.5766, 0.2203, 0.7409], ["O", 0.3128, 0.3456, 0.1467], ["O", 0.0327, 0.0932, 0.3231], ["Zr", 0.1555, 0.4096, 0.443], ["Zr", 0.7384, 0.8289, 0.0709], ["Zr", 0.7453, 0.281, 0.7394], ["Zr", 0.2394, 0.2378, 0.0145], ["N", 0.6426, 0.7147, 0.2092], ["O", 0.0522, 0.2645, 0.0757], ["Zr", 0.0393, 0.6066, 0.7133], ["Zr", 0.2833, 0.5174, 0.0806], ["O", 0.9702, 0.0545, 0.8687], ["Zr", 0.6547, 0.0399, 0.2756], ["O", 0.1231, 0.5082, 0.9991], ["Zr", 0.895, 0.1094, 0.0401], ["O", 0.9805, 0.3142, 0.4055], ["O", 0.5401, 0.9198, 0.3433], ["O", 0.6481, 0.7017, 0.9604], ["Zr", 0.5751, 0.0858, 0.0027], ["O", 0.3848, 0.0875, 0.3756], ["O", 0.3242, 0.8804, 0.9454], ["Zr", 0.1004, 0.1369, 0.7695], ["O", 0.7075, 0.5163, 0.1109], ["N", 0.4914, 0.2875, 0.4572], ["O", 0.364, 0.7685, 0.4253], ["O", 0.5971, 0.9425, 0.1114], ["O", 0.8907, 0.7513, 0.1623], ["O", 0.0321, 0.0755, 0.6087], ["O", 0.5659, 0.8447, 0.5454], ["Zr", 0.5057, 0.3508, 0.8807], ["O", 0.759, 0.0107, 0.9627], ["O", 0.1963, 0.0781, 0.9291], ["O", 0.8165, 0.9841, 0.1924], ["Zr", 0.9837, 0.3901, 0.9347], ["Zr", 0.4283, 0.2381, 0.6186], ["Nb", 0.1109, 0.9087, 0.6036], ["N", 0.1634, 0.7289, 0.107], ["N", 0.1134, 0.3132, 0.8304], ["O", 0.8734, 0.7873, 0.9348], ["O", 0.7157, 0.7995, 0.7539], ["O", 0.5139, 0.4382, 0.0392], ["O", 0.873, 0.2596, 0.609], ["Zr", 0.8612, 0.9212, 0.8034]]}, "structure_after_r2scan": {"lattice_angstrom": [[11.302, 0.114, 0.06], [0.114, 10.793, -0.046], [0.06, -0.046, 11.129]], "sites_fractional": [["O", 0.101, 0.7239, 0.5845], ["O", 0.3836, 0.6354, 0.9433], ["O", 0.8137, 0.2392, 0.1492], ["O", 0.099, 0.728, 0.8648], ["O", 0.3152, 0.3884, 0.9122], ["O", 0.531, 0.4097, 0.2634], ["Zr", 0.2816, 0.7355, 0.826], ["Zr", 0.3726, 0.5683, 0.5772], ["Zr", 0.9929, 0.8996, 0.2659], ["Zr", 0.653, 0.344, 0.1339], ["Zr", 0.2363, 0.7182, 0.2948], ["Zr", 0.584, 0.7388, 0.391], ["Zr", 0.9607, 0.3451, 0.2387], ["N", 0.5328, 0.5687, 0.4758], ["O", 0.0253, 0.9701, 0.0861], ["O", 0.1077, 0.4322, 0.2654], ["Zr", 0.9212, 0.7333, 0.4952], ["N", 0.1929, 0.9077, 0.2561], ["O", 0.0566, 0.7486, 0.3528], ["Zr", 0.2022, 0.9388, 0.0695], ["O", 0.3828, 0.6272, 0.1911], ["O", 0.4415, 0.0406, 0.6365], ["Zr", 0.802, 0.5956, 0.2534], ["Nb", 0.2371, 0.3978, 0.7499], ["O", 0.7008, 0.3825, 0.5817], ["O", 0.6726, 0.4536, 0.8154], ["N", 0.211, 0.9253, 0.7358], ["O", 0.2505, 0.5712, 0.4316], ["O", 0.8581, 0.2604, 0.8903], ["Zr", 0.7569, 0.6192, 0.8113], ["Zr", 0.0176, 0.6668, 0.024], ["Zr", 0.8698, 0.438, 0.531], ["O", 0.6387, 0.2523, 0.9618], ["Zr", 0.4139, 0.9419, 0.4734], ["O", 0.2274, 0.9624, 0.4833], ["O", 0.524, 0.9747, 0.8509], ["N", 0.2557, 0.115, 0.1519], ["O", 0.9242, 0.4929, 0.1306], ["Zr", 0.4131, 0.2645, 0.2775], ["O", 0.4094, 0.1722, 0.9422], ["O", 0.9476, 0.8548, 0.6654], ["N", 0.9197, 0.5548, 0.8718], ["Zr", 0.546, 0.6235, 0.0843], ["Zr", 0.9179, 0.1256, 0.4786], ["O", 0.9401, 0.5596, 0.4071], ["O", 0.273, 0.1873, 0.7198], ["O", 0.7639, 0.7187, 0.4111], ["Nb", 0.2119, 0.08, 0.3118], ["N", 0.8586, 0.6078, 0.6407], ["O", 0.0501, 0.4505, 0.6058], ["Nb", 0.6084, 0.4146, 0.4318], ["O", 0.7513, 0.0573, 0.7093], ["O", 0.3773, 0.7262, 0.6735], ["Zr", 0.3516, 0.0355, 0.8188], ["N", 0.5558, 0.1772, 0.1809], ["O", 0.9234, 0.9255, 0.439], ["O", 0.2358, 0.2574, 0.3735], ["N", 0.2192, 0.5649, 0.7408], ["N", 0.7612, 0.4256, 0.3403], ["O", 0.7604, 0.13, 0.4096], ["Zr", 0.6081, 0.9477, 0.6922], ["N", 0.4279, 0.4232, 0.7076], ["O", 0.2758, 0.3757, 0.5708], ["O", 0.5643, 0.2263, 0.736], ["O", 0.31, 0.36, 0.1452], ["O", 0.0333, 0.0957, 0.3229], ["Zr", 0.1467, 0.4162, 0.4395], ["Zr", 0.7431, 0.831, 0.0743], ["Zr", 0.743, 0.2646, 0.7437], ["Zr", 0.2253, 0.2537, 0.0208], ["N", 0.6475, 0.7171, 0.2136], ["O", 0.0349, 0.2511, 0.0809], ["Zr", 0.0318, 0.6072, 0.7231], ["Zr", 0.2858, 0.5379, 0.0629], ["O", 0.9698, 0.0482, 0.8691], ["Zr", 0.6658, 0.0534, 0.2744], ["O", 0.119, 0.4961, 0.0077], ["Zr", 0.8952, 0.1036, 0.0409], ["O", 0.9773, 0.3055, 0.4215], ["O", 0.5695, 0.9369, 0.361], ["O", 0.648, 0.7102, 0.9615], ["Zr", 0.5687, 0.0858, 0.0018], ["O", 0.3825, 0.0799, 0.3576], ["O", 0.3258, 0.8877, 0.9418], ["Zr", 0.0927, 0.1392, 0.7748], ["O", 0.7055, 0.5187, 0.1086], ["N", 0.4996, 0.276, 0.4502], ["O", 0.3881, 0.7778, 0.3921], ["O", 0.6017, 0.9457, 0.1156], ["O", 0.8972, 0.7464, 0.1649], ["O", 0.0443, 0.0706, 0.6097], ["O", 0.5603, 0.843, 0.5545], ["Zr", 0.5024, 0.3649, 0.869], ["O", 0.7563, 0.0108, 0.9625], ["O", 0.1933, 0.0869, 0.9245], ["O", 0.8225, 0.9831, 0.1902], ["Zr", 0.9674, 0.3923, 0.951], ["Zr", 0.4258, 0.2492, 0.6115], ["Nb", 0.1214, 0.9013, 0.6042], ["N", 0.173, 0.7145, 0.1088], ["N", 0.1025, 0.3161, 0.8399], ["O", 0.87, 0.7878, 0.9362], ["O", 0.7136, 0.8102, 0.7516], ["O", 0.5097, 0.4459, 0.0336], ["O", 0.882, 0.2543, 0.6274], ["Zr", 0.8571, 0.9195, 0.8045]]}, "run_times": ["r²SCAN and HSE06 on the channel's crystal in our DFT code (8 atoms): 40 s on 16 vCPUs (AMD EPYC).", "melt, quench and vibrations of the glass with PET-MAD, 6 runs (106 atoms): 1,723 to 1,831 s each on 4 vCPUs (Intel Xeon).", "r²SCAN relaxation of the glass in our DFT code, 6 runs (106 atoms): 242 to 762 s each on 16 vCPUs (AMD EPYC, Intel Xeon).", "levels of the glass in our DFT code, once with HSE06 and twice with dielectric-dependent PBE0, 6 runs (106 atoms): 214 to 506 s each on 16 vCPUs (AMD EPYC, Intel Xeon).", "melt and quench of the insulator on the channel with PET-MAD, 10 runs (220 atoms): 772 to 1,975 s each on 16 vCPUs (AMD EPYC, Intel Xeon).", "r²SCAN relaxation of the stack in our DFT code, 10 runs (220 atoms): 155 to 666 s each on 16 vCPUs (AMD EPYC, Intel Xeon)."]}